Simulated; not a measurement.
{"formula": "InI", "space_group": "Cmcm", "property": "relaxed structure and ground state", "method": {"name": "SCAN", "program": "VASP 6.6.1", "in_general": "The crystal is relaxed with density functional theory in VASP, a plane-wave PAW code, using SCAN, a meta-GGA functional, with spin. DFT starts from a learned potential's guess (PET-MAD or PET-OMat) where that lies near the starting structure, and from the starting structure too where the guess goes far. A few collinear magnetic orders are tried wherever a moment survives, and the relaxation keeps the starting symmetry unless such an order lowers it. All this is at 0 K, for perfectly ordered crystals, without zero-point energy, spin–orbit coupling, a Hubbard U or long-range dispersion forces. VASP gives the energies, forces and stresses, and our own optimiser moves the atoms and the cell, with the stress corrected for the finite cutoff.", "caveats": ["Spin–orbit coupling, which is left out, may narrow this gap. In our tests on 207 iodides, pooled over methods from PBE and r²SCAN to hybrids and G₀W₀, it took 0.2 eV off the gap in the median, and up to 0.5."]}, "values": {"volume_Å3_per_atom": 37.94, "density_g_per_cm3": 5.29, "formation_energy_eV_per_atom": -0.51, "band_gap_eV": 1.72, "least_direct_gap_eV": 1.75, "magnetic_order": "none"}, "structure": {"cell": {"a": 4.858, "b": 12.923, "c": 4.835}, "sites": [["In", "4c", 0, 0.1056, 0.25], ["I", "4c", 0, 0.3528, 0.25]], "relaxed_in": "SCAN", "starting_structure": "a measured one from the Crystallography Open Database", "before_relaxation": {"space_group": "Cmcm", "cell": {"a": 4.763, "b": 12.781, "c": 4.909}, "sites": [["In", "4c", 0, 0.1014, 0.25], ["I", "4c", 0, 0.3557, 0.25]]}}, "measured": ["Measured at an unlisted temperature: a = 4.763 Å, b = 12.781 Å and c = 4.909 Å (Meyer and Staffel, Zeitschrift für anorganische und allgemeine Chemie 574, 114, 1989; COD 1541230). The relaxed volume is 1.6% larger. In the measured cell, the relaxed fractional coordinates put every atom within 0.06 Å of its measured place."], "notes_on_the_results": {"notes": ["Relaxed InI: space group Cmcm, 4 atoms in the primitive cell, 37.94 Å³ per atom, 5.29 g/cm³", "Neighbours: In has 5 I (1 at 3.20 and 4 at 3.47 Å) and 2 In at 3.65 Å [2 more I at 4.07 Å]. I has 5 In (1 at 3.20 and 4 at 3.47 Å).", "Formation energy: −0.510 eV per atom, from tetragonal In (space group I4/mmm) and solid I₂ (space group Cmce).", "Magnetism: no moments survive from a start with parallel spins.", "Band gap (SCAN): 1.72 eV, indirect, from a point near k = (0.42, 1, 0) to a point near k = (0, 1, 0.35). The least direct gap is 1.75 eV, at a point near k = (0, 1, 0.34). Spin–orbit coupling, which is left out, may narrow this gap. In our tests on 207 iodides, pooled over methods from PBE and r²SCAN to hybrids and G₀W₀, it took 0.2 eV off the gap in the median, and up to 0.5. Here k is in the reciprocal axes of the conventional cell."]}, "run_times": {"this_calculation": ["VASP, SCAN single point (4 atoms, 36 k-points, spin-polarised, light settings): 66 s on 4 vCPUs (AMD EPYC).", "The learned potential PET-OMat, finite-difference Hessian to precondition DFT's relaxation, 2 runs (4 atoms): 8 s each on 4 vCPUs (AMD EPYC).", "VASP, SCAN relaxation (4 atoms, 36 k-points, 5 steps): 3.5 min on 4 vCPUs (AMD EPYC).", "VASP, SCAN relaxation (4 atoms, 144 k-points, 5 steps): 6.1 min on 16 vCPUs (AMD EPYC).", "VASP, SCAN single point with band energies (4 atoms, 75 k-points, bands at 128 k-points): 7.0 min on 4 vCPUs (AMD EPYC).", "Together these used 2.4 vCPU-hours."]}}